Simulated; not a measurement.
{"formula": "C17H15N3O3", "space_group": "Cc", "property": "refractive index and optical absorption", "method": {"name": "r²SCAN+rVV10 by independent particles, moved to HSE06's gap, without excitons, local fields, phonons or spin–orbit coupling", "program": "dft", "known_error": "In our tests on three crystals of molecules or rare-gas atoms the refractive index was 6 to 9% too high, partly because their relaxed cells are denser than the measured ones."}, "notes": ["Local fields, which are strong in a molecule or a molecular ion, would lower the index most along its bonds, and can halve the birefringence, though they hardly changed a carbonate's.", "The onsets rest on HSE06's gap, which is too narrow in such crystals, and leave out excitons, which lower a real edge and so take back much of that error, or reverse it. In our two tests, that gap lay 0.3 and 0.4 eV above the measured edge of absorption.", "Coordinates of k are in the reciprocal axes of the conventional cell.", "The remaining notes are on the crystal's structure and ground state.", "In a crystal of molecules, the gap in r²SCAN+rVV10 was typically 35 to 45% narrower than by G₀W₀ in our tests."], "caution": "Some of these results are doubtful; see the notes after them.", "structure": {"cell": {"a": 6.46, "b": 11.925, "c": 18.202, "beta": 97.06}, "sites": [["C", "4a", 0, 0.0267, 0], ["C", "4a", 0.0232, 0.0702, 0.4593], ["C", "4a", 0.0375, 0.0928, 0.1891], ["C", "4a", 0.0567, 0.1221, 0.2696], ["C", "4a", 0.0565, 0.4296, 0.1694], ["C", "4a", 0.1134, 0.2204, 0.7775], ["C", "4a", 0.1087, 0.4389, 0.2455], ["C", "4a", 0.1307, 0.4763, 0.4607], ["C", "4a", 0.1537, 0.427, 0.9197], ["C", "4a", 0.1846, 0.3695, 0.1277], ["C", "4a", 0.2009, 0.1968, 0.8566], ["C", "4a", 0.2898, 0.3892, 0.2797], ["C", "4a", 0.3037, 0.4255, 0.5004], ["C", "4a", 0.3511, 0.3796, 0.9184], ["C", "4a", 0.3664, 0.3227, 0.1626], ["C", "4a", 0.3836, 0.2802, 0.8695], ["C", "4a", 0.4257, 0.33, 0.2393], ["H", "4a", 0.0313, 0.2606, 0.3891], ["H", "4a", -0.023, 0.4408, 0.4627], ["H", "4a", 0.0682, 0.1672, 0.1572], ["H", "4a", 0.0086, 0.4862, 0.2779], ["H", "4a", 0.0169, 0.3903, 0.8881], ["H", "4a", 0.0874, 0.2094, 0.8955], ["H", "4a", 0.135, 0.0649, 0.0316], ["H", "4a", 0.1762, 0.1071, 0.4584], ["H", "4a", 0.1477, 0.3612, 0.0683], ["H", "4a", 0.1521, 0.0287, 0.1812], ["H", "4a", 0.2512, 0.1092, 0.8617], ["H", "4a", 0.2839, 0.3505, 0.5324], ["H", "4a", 0.3286, 0.3968, 0.3392], ["H", "4a", 0.3813, 0.4356, 0.6685], ["H", "4a", 0.4179, 0.0308, 0.6417], ["O", "4a", 0.1632, 0.1869, 0.604], ["O", "4a", 0.2094, 0.0987, 0.3142], ["O", "4a", 0.4247, 0.1867, 0.0779], ["N", "4a", 0.2264, 0.2884, 0.7443], ["N", "4a", 0.3941, 0.3199, 0.7924], ["N", "4a", 0.4976, 0.269, 0.1123]], "relaxed_in": "r²SCAN+rVV10", "starting_structure": "a measured one from the Crystallography Open Database"}, "values": {"refractive_index_at_long_wavelengths": 1.83, "electronic_permittivity": 3.34, "refractive_index_at_589_nm": 1.9, "refractive_index_at_589_nm_by_polarisation": {"at 9° from c": 1.79, "along b": 1.83, "nearly perpendicular to the bc plane": 2.08}, "birefringence_at_long_wavelengths": 0.223, "birefringence_at_589_nm": 0.293, "abbe_number": 12, "onset_of_direct_absorption_at_1_per_μm_eV": 3.08, "onset_above_band_gap_eV": 0.01, "onset_of_direct_absorption_at_10_per_μm_eV": 3.14, "direct_absorption_at_589_nm_per_μm": 0, "efficiency_of_an_ideal_solar_cell_0.5_μm_thick_by_direct_absorption_percent": 2.5}, "ground_state": {"method": "r²SCAN+rVV10", "program": "dft", "energy_above_hull_meV_per_atom": 305, "magnetic_order": "none"}, "notes_on_the_results": {"notes": ["Every transition is moved up by 0.92 eV, which makes the least direct gap 3.08 eV, as in HSE06. That is also its band gap, to within 0.02 eV.", "The transition across r²SCAN+rVV10's least direct gap, at the zone-boundary point k = (0, 1, 0), is weak: its Kane energy 2|p|²/m is 0.23 eV, as a mean over polarisations. Several states lie at each end, and the Kane energy is summed over those at one end. The first transition at that point whose mean Kane energy is 1 eV or more lies 1.05 eV higher. But absorption is strong just above that gap, so the transition across the least direct gap doesn't describe the edge.", "Some polarisation reaches 1 per μm at 3.08 eV, but from 3.42 to 3.73 eV none does, and only at 4.07 eV do they all. The first polarisation lies at 26° from a and the last at 4° from c, 74° apart. In between, the strongest absorption falls back to 0.00 per μm, at 3.56 eV.", "Up to 10 eV, the mean ε₂, smoothed by 0.1 eV, has 5 peaks, of which the lowest in energy and the most prominent are 0.96 at 3.2 eV, 5.4 at 4.1 eV, 5.6 at 6.2 eV and 1.1 at 9.3 eV.", "Sunlight (AM1.5G) offers 1.5 mA/cm² above the band gap of 3.07 eV, of which a film 500 nm thick on a mirror, with no reflection at its front, absorbs 1.0. With only the radiative loss of a perfect absorber with that gap, a film's efficiency would be 2.5%.", "A weaker band lies below the main absorption, and the onset at 1 per μm may be either's.", "The remaining notes are on the crystal's structure and ground state.", "Its volume ends 7% smaller than in the measured structure from which it began. The calculation leaves out thermal and zero-point expansion."]}, "run_times": {"this_property": ["HSE06 single point with band energies (76 atoms, 12 k-points, bands at 4 k-points): 68 s on 32 vCPUs (Intel Xeon).", "r²SCAN+rVV10 single point with independent-particle optics (76 atoms, 30 k-points, 291 bands, k·p interpolation between the k-points): 51 s on 16 vCPUs (AMD EPYC).", "r²SCAN+rVV10 single point with independent-particle optics (76 atoms, 30 k-points, 1 k-point for the optics, 97 empty bands): 91 s on 16 vCPUs (Intel Xeon).", "Together these used 74 vCPU-minutes."]}}